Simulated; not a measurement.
{"formula": "SrCa2Zn6", "space_group": "P6/mmm", "property": "Bader charges", "method": {"name": "r²SCAN, with Bader's analysis of the density", "program": "our DFT code", "known_error": "In our tests on over 100 crystals, our DFT code's and VASP's mean charges of an element differed by 0.01 e in the median, and by about 0.3 e at most, in perchlorates, where our DFT code's match a calculation with all the electrons."}, "notes": ["A Bader charge is not an oxidation state: in a salt it's usually smaller, and in an alloy it also counts how the atoms share the space.", "Our own script averages the atoms' charges, and gives any maximum of the density on a bond between two like atoms of a non-metal or metalloid to those atoms.", "Electrons between the atoms, as in an electride, count as an atom's unless the density has a maximum there."], "structure": {"cell": {"a": 7.735, "c": 3.934}, "sites": [["Sr", "1a", 0, 0, 0], ["Ca", "2c", "1/3", "2/3", 0], ["Zn", "6k", 0.3373, 0, 0.5]], "relaxed_in": "r²SCAN", "starting_structure": "a calculated one from the Alexandria database"}, "values": {"mean_charges_e": {"Sr": 1.32, "Ca": 1.39, "Zn": -0.68}, "mean_basin_volumes_Å3": {"Sr": 19.5, "Ca": 15.1, "Zn": 25.7}}, "ground_state": {"method": "r²SCAN", "program": "our DFT code", "energy_above_hull_meV_per_atom": 29, "magnetic_order": "none"}, "run_times": {"this_property": ["Our DFT code, r²SCAN single point with Bader charges (9 atoms, 588 k-points): 24 s on 4 vCPUs (AMD EPYC)."]}}